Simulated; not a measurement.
{"formula": "Y3CuSe2", "space_group": "C2/m", "property": "orbital make-up of the electronic states", "method": {"name": "r²SCAN, with Löwdin's projections of the states", "program": "our DFT code", "known_error": "In our tests on 61 crystals, our DFT code and VASP agreed within 0.05 eV on a centre and 1 point on a share nine times in ten, but another choice of orbitals often changes a share by 10 to 60% of itself, and typically moves a centre by 0.1 eV, or by 0.3 for an early metal's d and 0.7 for a metal's p."}, "notes": ["Our DFT code projects the states on free atoms' orbitals, made orthogonal by Löwdin's method, and our own script averages over energy, so counts and shares are approximate.", "A shell's centre is the mean energy of the middle 80% of its filled states, over all its element's atoms, and its marks are the means around their 10% and 90% points. Its count includes its share of the bonds, so a formally empty shell has one too.", "Energies are from the Fermi level, and states are counted down to −12 eV, or −17 for Y 4d and Se 4p. A shell may have gaps between its marks, so its centre is a mean and needn't be a level. Weight in a distant band can pull a mark far out, and the centre too.", "Densities of states are of both spins, and are converged to about 5%, except beside narrow peaks and in dips. Those at the Fermi level are averaged over about 0.1 eV, so beside a steep edge they take in its tail.", "The rest of the states lies in shells that aren't named, such as most elements' outer s, or in no orbital, as between the atoms. Most metals' empty p shells aren't projected on, so their neighbours' counts and shares take in part of that weight.", "The d shell of Y is wide enough to take in part of the neighbours' states, so its weight in the filled states and at the Fermi level can be too high.", "These states are calculated without spin–orbit coupling, which would split Se 4p."], "structure": {"cell": {"a": 6.933, "b": 12.089, "c": 7.224, "beta": 108.91}, "sites": [["Y", "4i", 0.2602, 0, 0.759], ["Y", "8j", 0.2491, 0.3299, 0.7588], ["Cu", "4g", 0, 0.332, 0], ["Se", "2a", 0, 0, 0], ["Se", "2d", 0, 0.5, 0.5], ["Se", "4h", 0, 0.1617, 0.5]], "relaxed_in": "r²SCAN", "starting_structure": "a calculated one from the Alexandria database"}, "values": {"filled_shells": {"Y 4d": {"electrons_per_atom": 2.2, "centre_eV": -2.67, "lower_mark_eV": null, "upper_mark_eV": -0.3}, "Cu 3d": {"electrons_per_atom": 9.7, "centre_eV": -3.32, "lower_mark_eV": -3.6, "upper_mark_eV": -3.1}, "Se 4p": {"electrons_per_atom": 4.6, "centre_eV": -4.67, "lower_mark_eV": -5.8, "upper_mark_eV": -3.5}}, "states_at_the_fermi_level_per_eV_per_atom": 0.61, "mean_states_per_eV_per_atom_in_ranges_from_the_fermi_level": {"−1.5 to 0 eV": 0.45, "−0.3 to 0 eV": 0.53, "0 to 0.3 eV": 0.72, "0 to 1.5 eV": 0.51}, "shares_at_the_fermi_level_percent": {"Y 4d": 77, "Se 4p": 4, "Cu 3d": 2, "the rest": 17}, "states_at_the_fermi_level_per_eV_per_atom_of_its_element": {"Y 4d": 0.94, "Cu 3d": 0.073, "Se 4p": 0.072}}, "ground_state": {"method": "r²SCAN", "program": "our DFT code", "energy_above_hull_meV_per_atom": 51, "magnetic_order": "none"}, "notes_on_the_results": {"notes": ["Part of Y 4d lies far down, among the s bands, which pull its lower mark down to −7.9 eV, so that isn't given as a value.", "Within 1.5 eV of the Fermi level the density of states, per eV and atom and averaged over about 0.1 eV, is highest (0.75) at +0.10 eV. It stays above half of that from −1.08 to +0.47 eV. Unaveraged, it is under 0.002, as in a gap or a very light band, from about −2.88 to −1.28 eV."]}, "run_times": {"this_property": ["Our DFT code, r²SCAN single point with density of states (12 atoms, 180 k-points, 1,440-point k-mesh for the density of states): 75 s on 16 vCPUs (AMD EPYC)."]}}